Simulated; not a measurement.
{"formula": "Mg8Rh4B", "space_group": "Fd-3m", "property": "relaxed structure and formation energy", "method": {"name": "r²SCAN", "program": "dft", "known_error": "On alloys and other crystals with few anions or none in our tests, it missed measured formation enthalpies by 0.05 eV per atom and volumes by 1.5% on average. Its competing phases and elements may have used one too. Put on one zero, their energies agreed within 0.13 meV per atom in nine of ten, but about one magnetic run in fifty ended in another state."}, "notes": ["A learned potential took the relaxation's first steps, and DFT finished it. No distortion of lower symmetry was looked for, except any that an order of spins or orbitals brings, so the crystal may be unstable against one.", "The hull is built from a list of measured and predicted phases of these elements, in the same method. Most of those were relaxed by a learned potential and then loosely by DFT, which in a few left the potential's cell as it was.", "In our tests the cohesive energies of 22 transition metals missed by 0.4 eV per atom on average, and a compound carries its elements' errors in proportion.", "The states at the Fermi level are averaged over about 0.1 eV.", "A label such as Mg1 counts that element's sites, in the structure's order.", "The formation energy is relative to hcp Mg, fcc Rh and α-rhombohedral B.", "Our list of phases has no other structure of this formula, so none was compared."], "values": {"formation_energy_eV_per_atom": -0.444, "energy_above_hull_meV_per_atom": 0, "cohesive_energy_eV_per_atom": 3.65, "band_gap_eV": 0.0, "states_at_fermi_level_per_eV_per_atom": 0.41, "unenhanced_sommerfeld_coefficient_mJ_per_K2_per_mol_of_atoms": 0.96, "density_g_per_cm3": 4.57, "volume_Å3_per_atom": 17.24, "magnetic_order": "none", "dimensions_of_bonding": 3, "is_polar": false, "nearest_neighbours_Å": {"Rh–B": 2.01, "Mg–B": 2.63, "Mg–Rh": 2.71}, "neighbours": {"Mg1": "2 B at 2.63 Å, 6 Rh at 2.73 Å and 6 Mg at 3.01 Å", "Mg2": "4 Rh (2 at 2.71 and 2 at 2.97 Å) and 10 Mg (2 at 3.01, 4 at 3.15 and 4 at 3.45 Å)", "Rh": "1 B at 2.01 Å and 9 Mg (3 at 2.71, 3 at 2.73 and 3 at 2.97 Å)", "B": "4 Rh at 2.01 Å and 4 Mg at 2.63 Å"}, "shortest_distances_of_other_pairs_Å": {"Rh–Rh": 3.28}, "lowest_mixture_of_other_formulas": [{"formula": "Mg2Rh2B", "space_group": "Cmmm", "share_of_atoms": 0.385, "formation_energy_eV_per_atom": -0.554, "structure_is_from": "OQMD"}, {"formula": "Mg2Rh", "space_group": "I4/mmm", "share_of_atoms": 0.33, "formation_energy_eV_per_atom": -0.429, "structure_is_from": "the Materials Project"}, {"formula": "Mg11Rh2", "space_group": "I-43m", "share_of_atoms": 0.286, "formation_energy_eV_per_atom": -0.239, "structure_is_by_analogy": true}], "energy_above_that_mixture_meV_per_atom": -22}, "structure": {"origin_choice": 2, "cell": {"a": 12.148}, "sites": [["Mg", "16c", 0, 0, 0], ["Mg", "48f", 0.4241, 0.125, 0.125], ["Rh", "32e", 0.2205, 0.2205, 0.2205], ["B", "8a", 0.125, 0.125, 0.125]], "relaxed_in": "r²SCAN", "before_relaxation": {"source": "a calculated one from the Materials Project", "space_group": "Fd-3m", "origin_choice": 2, "cell": {"a": 12.14}, "sites": [["Mg", "16c", 0, 0, 0], ["Mg", "48f", 0.4253, 0.125, 0.125], ["Rh", "32e", 0.2207, 0.2207, 0.2207], ["B", "8a", 0.125, 0.125, 0.125]]}}, "notes_on_the_results": {"notes": ["The relaxed crystal is itself among the listed phases, one from the Materials Project, and the Materials Project or the COD lists a sample in its space group.", "No lower state came from starting with parallel or opposed spins."]}, "run_times": {"relaxation_and_ground_state": ["r²SCAN single point, 6 runs (26 atoms): from 15 s (4×4×4 k-mesh, light settings) to 32 s (4×4×4 k-mesh, spin-polarised, light settings) on 4 vCPUs (AMD EPYC), summing to 2.3 min.", "r²SCAN single point, 5 runs: from 9 s (26 atoms, 6×6×6 k-mesh) to 30 s (52 atoms, 32 k-points, spin-polarised, light settings) on 16 vCPUs (AMD EPYC), summing to 95 s.", "r²SCAN relaxation (26 atoms, 5×5×5 k-mesh, 4 steps): 9 s on 16 vCPUs (AMD EPYC).", "r²SCAN single point with band energies (26 atoms, 5×5×5 k-mesh, bands at 29 k-points): 10 s on 16 vCPUs (AMD EPYC).", "Together these used 40 vCPU-minutes."]}}